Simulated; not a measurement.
{"formula": "ScPd2In4", "space_group": "P4/mmm", "property": "Bader charges", "method": {"name": "r²SCAN, with Bader's analysis of the density", "program": "our DFT code", "known_error": "In our tests on over 100 crystals, our DFT code's and VASP's mean charges of an element differed by 0.01 e in the median, and by about 0.3 e at most, in perchlorates, where our DFT code's match a calculation with all the electrons."}, "notes": ["Sites are numbered by element in the order of the structure's list, and are given only where an element's atoms differ by 0.05 e or more.", "A Bader charge is not an oxidation state: in a salt it's usually smaller, and in an alloy it also counts how the atoms share the space.", "Our own script averages the atoms' charges, and gives any maximum of the density on a bond between two like atoms of a non-metal or metalloid to those atoms.", "Electrons between the atoms, as in an electride, count as an atom's unless the density has a maximum there."], "values": {"mean_charges_e": {"Sc": 1.43, "Pd": -0.97, "In": 0.13}, "charges_of_unlike_sites_e": {"Pd1": -0.94, "Pd2": -1.0}, "mean_basin_volumes_Å3": {"Sc": 11.8, "Pd": 22.0, "In": 21.8}}, "structure": {"cell": {"a": 4.548, "c": 6.911}, "sites": [["Sc", "1a", 0, 0, 0], ["Pd", "1b", 0, 0, 0.5], ["Pd", "1c", 0.5, 0.5, 0], ["In", "4i", 0, 0.5, 0.2746]], "relaxed_in": "r²SCAN", "starting_structure": "a calculated one from the Alexandria database"}, "ground_state": {"method": "r²SCAN", "program": "our DFT code", "energy_above_hull_meV_per_atom": 19, "magnetic_order": "none"}, "run_times": {"this_property": ["Our DFT code, r²SCAN single point with Bader charges (7 atoms, 640 k-points): 17 s on 4 vCPUs (AMD EPYC)."]}}